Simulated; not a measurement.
{"formula": "HfZr2Co2Pd2As4", "space_group": "Pm", "property": "electric field gradients and quadrupole couplings", "method": {"name": "r²SCAN", "program": "dft", "known_error": "In our tests on 74 crystals, none a known magnet or with a U, 83 quadrupole couplings lay typically 10% from the measured ones, but small ones can be far off, and in four salts with nearly degenerate d orbitals Fe's Mössbauer splittings were mostly 1.6 to 3 times too large."}, "notes": ["The gradients are for atoms at rest. Vzz is the tensor's principal value of largest size. A coupling is the size of eQVzz/h, for the isotope's tabulated quadrupole moment Q (Stone, IAEA, INDC(NDS)-0833, 2021). A site's number counts its element's sites in the structure's order.", "Spin–orbit coupling is left out, which can move the gradients at and beside Hf. In our tests it moved some heavy elements' by next to nothing, and Bi's in Bi₂Se₃ by over half.", "The gradients are those of the magnetic state, whose order, uneven filling of the orbitals or slight distortion can give a site a gradient or an asymmetry that the structure's symmetry forbids. Where it makes a site's atoms differ, the largest is given. An NQR line leaves out the hyperfine field of that order, which would split it.", "The remaining notes are on the crystal's structure and ground state.", "r²SCAN puts the magnetic metals Cr, Fe and Co too low in energy beside many of their compounds, so one that has been made can seem unstable, most of all where that element is among its competing phases.", "r²SCAN can give a metal moments that are too large, or that the real one lacks, and can choose the wrong order."], "caution": "Some of these results are doubtful; see the notes after them.", "values": {"sites": {"Hf": {"Vzz_1e21_V_per_m2": 15.1, "asymmetry": 0.78, "isotope": "177Hf", "quadrupole_coupling_size_MHz": 1230, "highest_NQR_line_MHz": 246}, "Zr1": {"Vzz_1e21_V_per_m2": -4.32, "asymmetry": 0.47, "isotope": "91Zr", "quadrupole_coupling_size_MHz": 18.4, "highest_NQR_line_MHz": 5.31}, "Zr2": {"Vzz_1e21_V_per_m2": -2.73, "asymmetry": 0.27, "isotope": "91Zr", "quadrupole_coupling_size_MHz": 11.6, "highest_NQR_line_MHz": 3.44}, "Co1": {"Vzz_1e21_V_per_m2": 3.8, "asymmetry": 0.81, "isotope": "59Co", "quadrupole_coupling_size_MHz": 38.6, "highest_NQR_line_MHz": 7.7}, "Co2": {"Vzz_1e21_V_per_m2": -3.87, "asymmetry": 0.4, "isotope": "59Co", "quadrupole_coupling_size_MHz": 39.3, "highest_NQR_line_MHz": 8.28}, "Pd1": {"Vzz_1e21_V_per_m2": null}, "Pd2": {"Vzz_1e21_V_per_m2": null}, "As1": {"Vzz_1e21_V_per_m2": 10.6, "asymmetry": 0.39, "Vzz_axis": "at 62° to its shortest bond (to Co)", "isotope": "75As", "quadrupole_coupling_size_MHz": 79.8, "highest_NQR_line_MHz": 40.9}, "As2": {"Vzz_1e21_V_per_m2": 6.47, "asymmetry": 0.11, "Vzz_axis": "towards a neighbouring Co", "isotope": "75As", "quadrupole_coupling_size_MHz": 48.7, "highest_NQR_line_MHz": 24.4}, "As3": {"Vzz_1e21_V_per_m2": 1.7, "asymmetry": 0.26, "Vzz_axis": "at 35° to its shortest bond (to Co)", "isotope": "75As", "quadrupole_coupling_size_MHz": 12.8, "highest_NQR_line_MHz": 6.48}, "As4": {"Vzz_1e21_V_per_m2": -7.05, "asymmetry": 0.84, "Vzz_axis": "towards a neighbouring Zr", "isotope": "75As", "quadrupole_coupling_size_MHz": 53.0, "highest_NQR_line_MHz": 29.5}}}, "structure": {"cell": {"a": 6.555, "b": 3.889, "c": 7.33, "beta": 92.2}, "sites": [["Hf", "1a", 0, 0, 0], ["Zr", "1b", 0.054, 0.5, 0.6159], ["Zr", "1b", 0.5434, 0.5, 0.4716], ["Co", "1a", 0.8947, 0, 0.358], ["Co", "1b", 0.1499, 0.5, 0.2495], ["Pd", "1a", 0.3668, 0, 0.7413], ["Pd", "1b", 0.6724, 0.5, 0.8686], ["As", "1a", 0.2578, 0, 0.3925], ["As", "1a", 0.7703, 0, 0.6622], ["As", "1b", 0.2843, 0.5, 0.954], ["As", "1b", 0.7905, 0.5, 0.1934]], "relaxed_in": "r²SCAN", "starting_structure": "a calculated one from the Open Quantum Materials Database"}, "ground_state": {"method": "r²SCAN", "program": "dft", "energy_above_hull_meV_per_atom": 36, "magnetic_order": "antiferromagnetic", "kind_of_order_is_decided_in_this_method": false}, "notes_on_the_results": {"notes": ["In 10²¹ V/m², Vzz comes out as +2.38 (asymmetry 0.12) at Pd1 and −3.34 (asymmetry 0.47) at Pd2. That isn't given as a value, since it's what is left of large parts that cancel, on which our codes have disagreed.", "By Löwdin's projections, As1's p orbital along the axis of Vzz holds 1.22 electrons, and the two across it 1.30 each on average; As2's p orbital along the axis of Vzz holds 1.27 electrons, and the two across it 1.30 each on average; As4's p orbital along the axis of Vzz holds 1.31 electrons, and the two across it 1.25 each on average. These counts move charge from anions to cations, so they compare only between sites with like neighbours, and to about 0.03 electron. In our tests an imbalance of under 0.2 electron followed the gradient poorly.", "At Hf, Zr1, Zr2, Co1 and Co2, a coarser mesh of k-points may change the gradient by up to a quarter, or by 0.04 × 10²¹ V/m² where it is small.", "Where the asymmetry is near 1, Vzz's sign and axis say little.", "The remaining notes are on the crystal's structure and ground state.", "The magnetic order is undecided, since the lowest states are too close to rank with confidence."]}, "run_times": {"this_property": ["r²SCAN single point with electric field gradients, 2 runs (22 atoms, spin-polarised): 6.0 min (240 k-points) and 16 min (504 k-points) on 16 vCPUs (AMD EPYC).", "r²SCAN single point (22 atoms, 240 k-points, spin-polarised): 8.8 min on 16 vCPUs (AMD EPYC).", "Together these used 8.3 vCPU-hours."]}}